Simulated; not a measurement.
{"material": "amorphous Si₇₀B₃₀ oxide", "family": "silicate glasses and oxynitrides", "design": {"base": "Si", "second": "B", "second_percent": 30, "third": null, "third_percent": 0, "fourth": null, "fourth_percent": 0, "nitrogen": 0}, "nominal_atomic_percent": {"B": 10.53, "O": 64.91, "Si": 24.56}, "method": "One cell of this glass, which learned potentials quenched from the melt and DFT then relaxed. One cell's values scatter about the glass's. Springs kept the hot anions from pairing. So fast a quench leaves more disorder than a real glass has, and the composition may really crystallise or unmix. VASP then calculated the cells in r²SCAN+rVV10 at one k-point, without spin. A cell counts as relaxed if no force is over 0.15 eV/Å. A learned potential proposes how the ions follow a strain or a field, and directions in which it slides are pinned. That can leave one cell's modulus a fifth too high. The moduli are Voigt's averages, an upper bound. Neighbours are counted within 1.32 times the cation's usual distance to its three nearest anions, and their means are over the cations. The mean bond length averages each kind of bond's median. The formation energy is from the elements' crystals and molecules, whose runs had their own cutoff and k-meshes, with no correction. The electrons' responses are plain r²SCAN's. The spectrum is of independent electrons on a finer mesh, with the empty bands raised by HSE06's shift. Tauc's line is fitted where α is 30,000 to 200,000 per cm, and no gap is given where it ends well below the cells' lowest transitions. The index is at 633 nm, from ε∞ in a finite field, with that spectrum's dispersion.", "check_against_measurements": {"summary": "Against measurements on dense films and bulk glasses of oxides and oxynitrides, this method's mean error, and its root-mean-square error in a change, were: density 1% low and 5% (45 cases); Young's modulus 18% low and 21% (29 cases); index 1% high and 3% (34 cases); dielectric constant κ 3% low and 37% (76 cases); Tauc gap 13% low and 23% (31 cases, and 1 with no value). Over amorphous materials of all sorts, they were 1% high and 2% for 50 bond lengths, and 1% high and 13% for 53 coordination numbers. No formation energy or thermal conductivity was compared.", "properties": {"density": {"bar": "met", "least_change_taken_as_resolved": "12%"}, "Young's modulus": {"bar": "missed, with an error in a change of 21% (23% among films), against a bar of 11% and 64% for predicting no change", "least_change_taken_as_resolved": "26%"}, "refractive index": {"bar": "missed, with an error in a change of 4.1% among films, against a bar of 3.5% and 19% for predicting no change", "least_change_taken_as_resolved": "7%"}, "dielectric constant κ": {"bar": "missed, with an error in a change of 37% (45% among films), against a bar of 15% and 90% for predicting no change", "least_change_taken_as_resolved": "57%"}, "Tauc gap": {"bar": "missed, with an error in a change of 23%, against a bar of 9% and 39% for predicting no change", "least_change_taken_as_resolved": "26%"}, "mean bond length": {"bar": "missed, with an error in a change of 2.7% among films, against a bar of 2% and 22% for predicting no change", "least_change_taken_as_resolved": "4%"}, "mean coordination number": {"bar": "missed, with an error in a change of 13% (15% among films), against a bar of 10% and 69% for predicting no change", "least_change_taken_as_resolved": "17%"}}}, "atoms_in_the_cell": {"B": 10, "O": 63, "Si": 24}, "density_g_per_cm3": 2.137, "youngs_modulus_gpa": 54.083, "mean_coordination": 3.676, "mean_bond_length_angstrom": 1.56, "formation_energy_ev_per_atom": -2.85, "static_dielectric_constant": 3.705, "refractive_index": 1.463, "tauc_gap_ev": 8.448, "bulk_modulus_gpa": 30.029, "shear_modulus_gpa": 22.538, "electronic_dielectric_constant": 2.12, "hse06_gap_between_levels_at_gamma_ev": 7.114, "failures": [], "structure_from_the_learned_potential": {"cubic_cell_side_angstrom": 11.166, "positions_angstrom": {"B": [[3.156, 10.355, 5.592], [8.487, 1.024, 1.617], [7.978, 2.402, 3.594], [7.22, 6.21, 9.941], [3.463, 8.694, 10.526], [0.102, 6.199, 5.687], [7.781, 1.341, 5.65], [8.532, 2.149, 10.698], [10.909, 6.677, 0.82], [2.116, 2.988, 4.898]], "O": [[1.866, 5.45, 8.836], [0.096, 0.409, 4.468], [4.666, 1.345, 7.588], [2.208, 2.579, 3.599], [0.156, 1.068, 1.957], [10.72, 4.473, 9.148], [11.124, 7.103, 8.471], [0.68, 9.521, 9.263], [0.31, 7.55, 11.084], [4.527, 1.567, 2.86], [3.529, 9.059, 5.441], [7.528, 9.955, 10.727], [10.972, 0.68, 7.081], [4.84, 4.101, 2.205], [10.056, 9.488, 6.453], [4.865, 1.117, 10.146], [2.771, 9.829, 10.815], [4.067, 0.191, 5.361], [2.902, 7.719, 9.76], [5.459, 7.68, 6.62], [1.037, 6.342, 4.685], [9.07, 10.718, 8.634], [7.8, 11.056, 1.999], [7.812, 5.721, 8.996], [3.733, 6.552, 4.838], [6.419, 1.413, 5.672], [4.731, 6.645, 1.592], [10.738, 7.087, 2.117], [2.527, 4.251, 5.18], [9.462, 8.665, 3.931], [8.692, 2.04, 2.495], [0.824, 0.523, 10.696], [6.578, 8.65, 1.633], [10.505, 5.425, 0.472], [2.315, 0.032, 3.038], [5.948, 10.235, 6.771], [1.606, 2.173, 5.871], [8.42, 0.387, 6.347], [9.03, 3.404, 10.728], [6.743, 2.955, 3.471], [3.278, 2.972, 9.25], [3.346, 4.802, 0.184], [2.5, 1.848, 1.129], [0.281, 9.638, 2.59], [5.522, 3.684, 10.315], [2.657, 5.472, 2.724], [6.673, 6.74, 11.001], [8.499, 2.163, 4.83], [0.394, 3.065, 0.12], [9.189, 8.979, 1.362], [6.254, 2.113, 1.041], [0.286, 5.268, 6.681], [2.609, 0.347, 8.854], [7.209, 8.764, 8.422], [9.431, 8.458, 9.8], [4.732, 8.573, 10.986], [7.8, 8.383, 5.879], [4.33, 5.547, 9.035], [3.01, 7.176, 7.249], [1.909, 10.647, 6.034], [10.135, 6.956, 5.729], [8.998, 1.144, 0.347], [7.429, 1.89, 9.92]], "Si": [[5.299, 0.489, 6.368], [9.656, 10.906, 7.139], [1.697, 10.622, 9.883], [5.585, 2.7, 2.39], [4.042, 4.236, 9.971], [0.353, 5.549, 8.269], [0.876, 0.719, 5.865], [0.938, 1.663, 0.66], [8.292, 9.503, 9.378], [7.756, 9.669, 1.141], [6.62, 8.767, 6.912], [6.003, 2.169, 10.61], [10.476, 4.111, 10.701], [3.069, 6.509, 8.704], [2.939, 1.488, 2.66], [3.958, 7.627, 6.022], [11.006, 8.178, 9.658], [9.372, 8.357, 5.509], [5.659, 7.651, 0.746], [3.87, 5.262, 1.661], [10.231, 8.575, 2.524], [3.804, 1.445, 8.947], [0.674, 11.128, 3.025], [2.48, 5.647, 4.34]]}}, "structure_relaxed_by_dft": {"cubic_cell_side_angstrom": 11.164, "positions_angstrom": {"B": [[3.156, 10.347, 5.588], [8.507, 1.027, 1.608], [7.994, 2.402, 3.578], [7.241, 6.234, 9.936], [3.453, 8.695, 10.54], [0.096, 6.209, 5.686], [7.783, 1.35, 5.645], [8.535, 2.136, 10.683], [10.904, 6.673, 0.82], [2.127, 2.982, 4.899]], "O": [[1.853, 5.454, 8.835], [0.102, 0.403, 4.481], [4.661, 1.348, 7.574], [2.25, 2.562, 3.605], [0.167, 1.07, 1.966], [10.712, 4.459, 9.142], [11.109, 7.096, 8.468], [0.67, 9.518, 9.251], [0.304, 7.55, 11.079], [4.552, 1.532, 2.839], [3.514, 9.048, 5.429], [7.51, 9.947, 10.737], [10.976, 0.684, 7.104], [4.82, 4.074, 2.203], [10.038, 9.503, 6.459], [4.861, 1.118, 10.134], [2.752, 9.83, 10.819], [4.068, 0.186, 5.345], [2.899, 7.714, 9.771], [5.447, 7.683, 6.632], [1.037, 6.355, 4.685], [9.072, 10.72, 8.657], [7.806, 11.063, 2.003], [7.838, 5.744, 8.995], [3.734, 6.544, 4.841], [6.417, 1.408, 5.648], [4.747, 6.618, 1.586], [10.728, 7.089, 2.119], [2.514, 4.257, 5.172], [9.456, 8.677, 3.934], [8.712, 2.051, 2.473], [0.815, 0.521, 10.695], [6.574, 8.646, 1.654], [10.503, 5.419, 0.471], [2.322, 0.014, 3.046], [5.935, 10.238, 6.775], [1.61, 2.169, 5.873], [8.415, 0.42, 6.387], [9.029, 3.394, 10.737], [6.754, 2.946, 3.453], [3.272, 2.974, 9.234], [3.345, 4.795, 0.178], [2.509, 1.829, 1.13], [0.278, 9.636, 2.589], [5.522, 3.681, 10.296], [2.652, 5.477, 2.718], [6.677, 6.767, 10.985], [8.517, 2.149, 4.814], [0.405, 3.064, 0.117], [9.183, 8.979, 1.362], [6.269, 2.116, 1.023], [0.272, 5.267, 6.675], [2.603, 0.346, 8.849], [7.204, 8.767, 8.425], [9.419, 8.452, 9.805], [4.72, 8.576, 11.01], [7.787, 8.39, 5.876], [4.322, 5.549, 9.024], [3.001, 7.185, 7.251], [1.915, 10.646, 6.054], [10.129, 6.971, 5.733], [9.003, 1.125, 0.328], [7.43, 1.879, 9.899]], "Si": [[5.296, 0.494, 6.354], [9.65, 10.919, 7.158], [1.687, 10.62, 9.876], [5.593, 2.684, 2.379], [4.041, 4.236, 9.957], [0.34, 5.54, 8.263], [0.879, 0.716, 5.882], [0.943, 1.661, 0.662], [8.282, 9.504, 9.388], [7.746, 9.671, 1.155], [6.61, 8.771, 6.916], [6.008, 2.165, 10.592], [10.473, 4.104, 10.699], [3.056, 6.514, 8.706], [2.961, 1.465, 2.659], [3.95, 7.624, 6.02], [10.994, 8.175, 9.653], [9.362, 8.368, 5.512], [5.66, 7.65, 0.754], [3.866, 5.249, 1.658], [10.223, 8.577, 2.526], [3.798, 1.445, 8.934], [0.68, 11.123, 3.034], [2.475, 5.651, 4.336]]}}, "run_times": ["melt and quench on the learned potential PET-MAD-S 1.6, 6 runs (97 to 102 atoms): 3,281 to 6,959 s each on 4 vCPUs (AMD EPYC, Intel Xeon).", "r²SCAN+rVV10 relaxation in VASP, 6 runs (97 to 102 atoms): 223 to 383 s each on 16 vCPUs (AMD EPYC, Intel Xeon).", "r²SCAN response to a field in VASP, 4 runs (97 atoms): 559 to 1,445 s each on 16 vCPUs (AMD EPYC, Intel Xeon).", "r²SCAN response to a field in VASP (again, by damped steps, as the Born charges had missed their sum rule), 3 runs (97 atoms): 922 to 2,147 s each on 16 vCPUs (AMD EPYC, Intel Xeon).", "r²SCAN+rVV10 force constants in VASP, 4 runs (97 atoms): 377 to 659 s each on 16 vCPUs (AMD EPYC, Intel Xeon).", "r²SCAN+rVV10 elastic constants in VASP, 5 runs (97 to 102 atoms): 643 to 1,314 s each on 16 vCPUs (AMD EPYC, Intel Xeon).", "HSE06 levels in VASP, 4 runs (97 atoms): 81 to 156 s each on 16 vCPUs (AMD EPYC, Intel Xeon).", "r²SCAN optical spectrum in VASP, 4 runs (97 atoms): 311 to 450 s each on 16 vCPUs (Intel Xeon).", "r²SCAN+rVV10 elastic constants in VASP, with no result: 606 s on 16 vCPUs (Intel Xeon)."]}